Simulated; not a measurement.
{"formula": "K2PuZrTe4", "space_group": "P2/m", "property": "Bader charges", "method": {"name": "r²SCAN+rVV10, with Bader's analysis of the density", "program": "our DFT code", "known_error": "In our tests on over 100 crystals, our DFT code's and VASP's mean charges of an element differed by 0.01 e in the median, and by about 0.3 e at most, in perchlorates, where our DFT code's match a calculation with all the electrons."}, "notes": ["A Bader charge is not an oxidation state: in a salt it's usually smaller, and in an alloy it also counts how the atoms share the space.", "Our own script averages the atoms' charges, and gives any maximum of the density on a bond between two like atoms of a non-metal or metalloid to those atoms.", "Electrons between the atoms, as in an electride, count as an atom's unless the density has a maximum there.", "The values leave out spin–orbit coupling.", "The remaining notes are on the crystal's structure and ground state.", "A partly filled 5f shell has several states in r²SCAN, and a calculation can end in one that is up to 0.1 eV per atom above the lowest, with another gap and another ranking of the magnetic orders. In our tests, r²SCAN's volumes for metals with moments on plutonium ran from 6% too small to 10% too large.", "The ground state's moments on plutonium are the spins alone, without the orbital moments that spin–orbit coupling brings. The real moments on plutonium, and their order, may be quite different, and in many such metals they vanish.", "DFT can miss strong correlation in the 5f bands of plutonium, so the real states at the Fermi level may be quite different.", "r²SCAN+rVV10 can give a metal moments that are too large, or that the real one lacks, and can choose the wrong order."], "caution": "The crystal's structure or ground state is in some doubt; see the notes after the results.", "structure": {"cell": {"a": 7.579, "b": 4.359, "c": 8.56, "beta": 106.89}, "sites": [["K", "1a", 0, 0, 0], ["K", "1e", 0.5, 0.5, 0], ["Pu", "1f", 0, 0.5, 0.5], ["Zr", "1g", 0.5, 0, 0.5], ["Te", "2m", 0.2545, 0, 0.7148], ["Te", "2n", 0.2793, 0.5, 0.2933]], "relaxed_in": "r²SCAN+rVV10", "starting_structure": "a calculated one from the Alexandria database"}, "values": {"mean_charges_e": {"K": 0.78, "Pu": 1.51, "Zr": 1.73, "Te": -1.2}, "mean_basin_volumes_Å3": {"K": 22.1, "Pu": 23.2, "Zr": 16.7, "Te": 46.6}}, "ground_state": {"method": "r²SCAN+rVV10", "program": "our DFT code", "energy_above_hull_meV_per_atom": 16, "magnetic_order": "antiferromagnetic", "kind_of_order_is_decided_in_this_method": false}, "notes_on_the_results": {"notes": ["The remaining notes are on the crystal's structure and ground state.", "The magnetic order is undecided, since the lowest states are too close to rank with confidence."]}, "run_times": {"this_property": ["Our DFT code, r²SCAN+rVV10 single point with Bader charges (16 atoms, 168 k-points, spin-polarised): 3.0 min on 16 vCPUs (Intel Xeon)."]}}